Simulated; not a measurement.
{"step": "Al(CH3CH(CH2)CH3)(Cp)* → Al(CH3CH(CH2)CH3)* + (Cp)*", "abbreviations": {"CH3CH(CH2)CH3": "isobutyl, C4H9", "Cp": "cyclopentadienyl, C5H5"}, "face": "D0₂₃-ZrAl₃(110)", "about": "Part of a network of reactions for the thermal atomic layer deposition of ZrAl3 on itself. The slab was cut from the crystal at rev-vdW-DF2's lattice (a = 4.007, c = 17.296 Å), and is 8.6 Å thick, with its lowest 57% of atoms held and Al outermost. In rev-vdW-DF2 it had the lowest surface energy of 26 endings of 5 low-index faces that aren't polar, each in its smallest cell, at chemical potentials midway between those of the film's equilibria with its two neighbouring solids. In rev-vdW-DF2's tests of this slab with Cl, CO and an adatom, a finer k-mesh than the energies' moved an energy of adsorption by up to 0.03 eV (1.9%), a wider cell (where the site was the same) by 0.01 eV (0.7%), and more held layers by 0.05 eV (3.6%), where the percentages are of those energies' mean size. The film is taken to be this form of the crystal, though it may grow in another, or be amorphous.", "method": "Plane-wave PAW DFT in our DFT code. rev-vdW-DF2 made the structures and vibrations, from starts that learned potentials proposed, and r²SCAN+rVV10, optB88-vdW and RPBE are single points on those structures. optB88-vdW is close kin to rev-vdW-DF2, so their agreement shows little, and RPBE has no dispersion, so it binds large fragments too weakly. A star marks what is adsorbed. Each fragment is alone in its cell on a clean face, where a film that grows is crowded and rough. Energies are electronic, with no zero-point energy unless they say so. The slab is Al110Zr30, with its lowest 80 atoms held, in a cell of 2.45 nm² by 27.5 Å, with a dipole correction. Its k-mesh is 2×2 shifted for structures and 2×2 shifted for energies, which are extrapolated from a Gaussian smearing of 0.2 eV. Each energy had a search for lower electronic states. rev-vdW-DF2's also tested for a magnet, and the other methods have spin only where it found one. Wavenumbers are with the slab held still, so by the reduced mass the stretch of a bond to one of its atoms is too low, by up to about half where that atom is much the lighter. Reactants and products are each at their lowest found, and apart, from runs that aren't among those timed here. Atoms count as bonded within 1.22 times the sum of their covalent radii plus 0.1 Å, and hollows of different stacking aren't told apart.", "search": "The learned potential PET-MAD began 32 scans, and refined the lowest, which it also tried at 24 other places. Another learned potential climbed from 32 copies of the lowest tops. DFT tried 5 of the lowest paths, and a lower one may exist. Moves between sites and conformers are taken to be faster than the step. One calculator jumped between all these structures, which is the likely cause of any warning on its trajectory's energy.", "known_errors": ["Against 15 barriers of small molecules on Ru, Rh, Ir and NiAl, derived from measurements (three are those of functionals that match molecular beams, one of them RPBE), the mean absolute error was 0.41 eV (46% of the mean size) in rev-vdW-DF2, 0.50 (55%) in r²SCAN+rVV10, 0.35 (39%) in optB88-vdW and 0.16 (18%) in RPBE. On average rev-vdW-DF2 put the 7 from the gas 0.56 eV (77%) too low, the 5 splittings on the surface 0.29 eV (31%) too low and the 3 recombinations 0.28 eV (22%) too high. In rev-vdW-DF2, 29 differences between them of over 0.2 eV (0.87 on average) were 58% off, and 86% had the right sign. So rev-vdW-DF2 missed our pass mark (0.2 eV and 25%, with differences under 50% off and 85% right in sign). RPBE met it. Trends between faces are barely tested. No measured case had a halogen, a precursor or a large ligand, or was on Mo or a silicide.", "In all 26 whole reactions that were checked against tabulated enthalpies (of metal halides, carbonyls and RuO₄), all four methods put the way from the gaseous precursor to the film too far uphill, by a mean 1.6 to 1.9 eV a molecule (47% to 57% of the mean size). Their spread doesn't show this error, and how it's shared among the steps is unknown.", "A random 162 steps were searched again on PET-MAD alone, about three times as hard and from another seed. In rev-vdW-DF2 its top was over 0.1 eV lower (about 14% of a typical barrier) in 24, and that much higher in 11. Only 10 of the lower ones were converged saddles that lead to the products, and those were at most 0.5 eV lower.", "As a test of the program alone, VASP made r²SCAN+rVV10 single points on the same structures for 1099 steps of smaller fragments without spin. Its barriers differed from our DFT code's by a mean 0.004 eV (0.6% of their mean size), and by at most 0.03."], "outcome": "On the lowest proposed path DFT found no saddle, and its start relaxed straight to the products. The top is no stationary point: DFT relaxed it with its reacting coordinates held where PET-MAD's path was highest, and with springs on any other bond within the adsorbate that was about to part.", "reaction_energy_eV": {"rev-vdW-DF2": -0.19, "r²SCAN+rVV10": -0.2, "optB88-vdW": -0.18, "RPBE": -0.42, "range": "0.24 eV, 97% of their mean size (0.02 eV without RPBE)", "signs": "agree"}, "in_rev-vdW-DF2": {"apart": {"Al(CH3CH(CH2)CH3)(Cp)*": "Al to 2 Al and 1 Zr; C to 1 Al", "Al(CH3CH(CH2)CH3)*": "Al to 4 Al and 1 Zr", "(Cp)*": "C to 1 Al (×2)"}, "along_the_path": {"top": {"eV_against_the_top_on_the_structures_mesh": 0.0, "parting_Al1–C23_Å": 2.84, "bonded": "Al to 4 Al and 1 Zr; C to 1 Al (×2)"}, "after": {"eV_against_the_top_on_the_structures_mesh": -0.06, "parting_Al1–C23_Å": 3.46, "bonded": "Al to 3 Al and 1 Zr; C to 1 Al (×3)"}}, "at_the_top": {"bonds_to_the_slab_Å": {"Al1–Zr(s)": [2.71], "Al1–Al(s)": [2.87, 2.92, 3.0, 3.1], "C15–Al(s)": [2.36], "C17–Al(s)": [2.22]}, "own_bonds_Å": {"Al1–C2": 1.99, "C2–C5": 1.54, "C5–C7": 1.53, "C5–C11": 1.53, "C15–C17": 1.45, "C17–C19": 1.43, "C19–C21": 1.39, "C15–C23": 1.42, "C21–C23": 1.43}, "bader_charge_e": -0.84, "bader_charges_e": {"Al1": 0.7, "C2": -0.68, "C5": 0.08, "C7": 0.02, "C11": 0.03, "C15": -0.31, "C17": -0.41, "C19": -0.06, "C21": -0.06, "C23": -0.2}, "work_function_eV": {"clean": 4.21, "with_it": 3.99}, "d_band_centre_of_the_bonded_atoms_when_clean_eV": 1.24, "largest_move_of_a_slab_atom_Å": 0.16, "wavenumbers_cm-1": "26 31 51 64 72 77 82 106 124 139 185 204 223 234 243 277 348 369 417 570 585 605 646 692 734 755 792 800 820 849 876 891 926 938 973 992 993 1039 1046 1055 1096 1141 1153 1181 1232 1290 1300 1315 1344 1347 1362 1385 1398 1423 1429 1434 1445 1448 2786 2891 2894 2928 2943 2957 2990 2998 3002 3074 3086 3112 3116 3137", "structure_Å": "Al1 0.00 0.00 1.19; C2 -0.25 0.92 2.94; H3 -0.08 0.25 3.80; H4 -1.33 1.16 2.95; C5 0.57 2.22 3.13; H6 0.49 2.82 2.20; C7 2.05 1.93 3.35; H8 2.63 2.86 3.45; H9 2.19 1.33 4.27; H10 2.49 1.36 2.52; C11 0.00 3.07 4.26; H12 0.03 2.52 5.22; H13 -1.05 3.34 4.07; H14 0.57 4.01 4.38; C15 0.64 -3.75 2.18; H16 -0.22 -4.42 2.17; C17 2.03 -4.17 2.17; H18 2.31 -5.22 2.34; C19 2.80 -3.04 2.61; H20 3.89 -3.03 2.70; C21 1.95 -1.97 2.84; H22 2.26 -0.97 3.15; C23 0.61 -2.39 2.60; H24 -0.30 -1.86 2.87; Zr(s) 0.14 -0.26 -1.50; Al(s) -2.25 -1.36 0.05; Al(s) 0.14 -2.79 0.08; Al(s) 0.07 2.45 -0.38; Al(s) 2.56 0.88 -0.34; Al(s) 2.72 -4.29 0.06"}}, "notes": ["Whatever has over nine atoms other than H is in a wider cell than the rest. Each energy is taken against its own cell's clean slab.", "In rev-vdW-DF2, r²SCAN+rVV10, optB88-vdW, RPBE the top lies below the reactants or the products, so the barrier is at least the rise to the higher of those."], "run_times": ["a search for a fragment's poses with the learned potential PET-MAD (164 atoms): 1,452 s on 16 vCPUs (AMD EPYC).", "a search for a step's saddles with the learned potential PET-MAD (164 atoms): 1,861 s on 16 vCPUs (Intel Xeon).", "rev-vdW-DF2 search for a saddle and its ends in our DFT code, with the learned potential PET-MAD choosing the steps, 2 runs (164 atoms): 1,222 to 2,180 s each on 16 vCPUs (AMD EPYC).", "rev-vdW-DF2 relaxation of a slab in our DFT code (140 atoms): 65 s on 16 vCPUs (AMD EPYC).", "rev-vdW-DF2 single point on a slab in our DFT code, with a search for lower electronic states, 3 runs (140 to 164 atoms): 54 to 470 s each on 16 vCPUs (AMD EPYC).", "r²SCAN+rVV10 single point on a slab in our DFT code, with a search for lower electronic states, 2 runs (140 to 164 atoms): 192 to 318 s each on 16 vCPUs (AMD EPYC, Intel Xeon).", "optB88-vdW single point on a slab in our DFT code, with a search for lower electronic states, 2 runs (140 to 164 atoms): 87 to 104 s each on 16 vCPUs (AMD EPYC, Intel Xeon).", "RPBE single point on a slab in our DFT code, with a search for lower electronic states, 2 runs (140 to 164 atoms): 33 to 37 s each on 16 vCPUs (AMD EPYC).", "searches for saddles and their ends with a learned potential, and not DFT (164 atoms): 20 s on one shared H100.", "rev-vdW-DF2 force constants of an adsorbate by finite differences in our DFT code, 4 runs (164 atoms): 1,009 to 4,511 s each on 16 vCPUs (AMD EPYC, Intel Xeon)."]}